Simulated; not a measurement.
{"formula": "ZnF2", "space_group": "P4_2/mnm", "property": "a first look at the phonon spectrum and its stability", "method": {"name": "harmonic phonons in a learned potential, starting from the crystal as relaxed in r²SCAN", "program": "the learned potential PET-MAD", "settings": {"potential": "PET-MAD"}, "run_in": "PET-MAD", "by_quantity": ["standard entropy: PET-MAD, harmonic, on a structure that the potential relaxed and DFT didn't, at 298 K", "heat capacity: PET-MAD, harmonic, at constant volume, on a structure that the potential relaxed and DFT didn't, at 298 K", "highest phonon at Γ without LO–TO splitting: PET-MAD, harmonic, on a structure that the potential relaxed and DFT didn't"], "in_general": "The potential, and not DFT, relaxes the crystal. Force constants come from moving each atom in a supercell. A potential has no electric fields or spins, so the LO–TO splitting is missing. In PET-MAD, 14 of 217 non-magnetic crystals known at room temperature have imaginary modes, and nine in ten of the stable ones' entropies lie within 8% of measured ones (CRC Handbook; Robie and Hemingway, 1995). The potential gives the forces, and no DFT is run. Our own scripts relax the crystal, and find the force constants and frequencies at the calculated wavevectors. phonopy interpolates, and the scripts sum over its modes."}, "notes": ["Harmonic phonons in the learned potential PET-MAD, which learned r²SCAN, from moving each atom in a supercell at least 13 Å across. The potential itself relaxed the crystal, to 11.53 Å³ per atom, and every value here is for that structure, which DFT didn't relax. The potential has no electric fields, so a polar insulator's LO–TO splitting is missing, and the top of its spectrum may be too low.", "Dispersion: every mode's frequency in cm⁻¹ along three lines from Γ, in the reciprocal axes of the conventional cell, up to the wave that doubles the primitive cell. A point with * is interpolated."], "structure": {"cell": {"a": 4.704, "c": 3.126}, "sites": [["Zn", "2a", 0, 0, 0], ["F", "4f", 0.3032, 0.3032, 0]], "relaxed_in": "r²SCAN", "starting_structure": "a measured one from the Crystallography Open Database"}, "values": {"has_no_imaginary_phonon_by_a_learned_potential": true, "lowest_optical_phonon_at_Γ_(negative_if_imaginary)_by_a_learned_potential_in_cm⁻¹": 58, "highest_phonon_at_Γ_without_the_LO_shift_by_a_learned_potential_in_cm⁻¹": 522, "lowest_phonon_among_the_waves_that_double_the_cell_(negative_if_imaginary)_by_a_learned_potential_in_cm⁻¹": 66, "most_imaginary_phonon_(negative_or_0_if_there_is_none)_by_a_learned_potential_in_cm⁻¹": 0, "top_of_the_phonon_spectrum_by_a_learned_potential_in_cm⁻¹": 522, "mean_phonon_frequency_by_a_learned_potential_in_cm⁻¹": 255, "ratio_of_the_lowest_phonon_gap's_upper_edge_to_its_lower_(1_if_there_is_no_gap)_by_a_learned_potential": 1, "zero-point_energy_by_a_learned_potential_in_meV_per_atom": 47.4, "vibrational_entropy_at_298_K_by_a_learned_potential_in_J/(K·mol_of_atoms)": 25.1, "harmonic_heat_capacity_at_298_K_by_a_learned_potential_in_J/(K·mol_of_atoms)": 21.6}, "notes_on_the_results": {"notes": ["Stability: no mode is imaginary at the wavevectors that were calculated, and the interpolation finds none between them, though it can miss a weak instability to a uniform strain.", "At Γ the optical modes are at 58, 114, 163 (×2), 245 (×2), 246, 248 (×2), 302, 344, 363, 390 (×2) and 522 cm⁻¹. No mode elsewhere is higher.", "On the zone's boundary, where a wave doubles the cell, the lowest mode at each point is 66 cm⁻¹ at A, 68 cm⁻¹ at M, 84 cm⁻¹ at X, 94 cm⁻¹ at R and 103 cm⁻¹ at Z. The softest has 60% of its kinetic energy on Zn and 40% on F, and moves the atoms mostly perpendicular to c.", "The spectrum has no gap wider than 6 cm⁻¹.", "The mean frequency is 255 cm⁻¹. By element it is 190 for Zn and 287 for F. At 298 K the root-mean-square displacement along one axis, averaged over all directions, is 0.088 Å for Zn and 0.108 Å for F.", "The zero-point energy is 47.4 meV per atom, and the vibrational free energy, with it, is 11 meV per atom at 298 K, −95 at 600 K and −294 at 1000 K. At 298 K the entropy is 25.1 and the heat capacity at constant volume 21.6 J/(K·mol of atoms), which is 87% of 3R. These leave out anharmonicity, thermal expansion and any part of the electrons or spins.", "Along (ζ, 0, 0), ζ = 0: 0 (×3), 58, 114, 163 (×2), 245 (×2), 246, 248 (×2), 302, 344, 363, 390 (×2), 522; ζ = 1/8*: 13, 36, 42, 65, 113, 167, 181, 235, 243, 243, 245, 255, 304, 338, 361, 389, 412, 522; ζ = 1/4*: 34, 69, 80, 87, 110, 173, 201, 219, 235, 241, 245, 259, 311, 339, 356, 387, 453, 522; ζ = 3/8*: 60, 96, 98, 100, 128, 175, 195, 197, 238, 240, 244, 256, 323, 348, 351, 379, 491, 520; ζ = 1/2: 84 (×2), 107 (×2), 165 (×2), 182 (×2), 242 (×2), 247 (×2), 336 (×2), 366 (×2), 512 (×2).", "Along (ζ, ζ, 0), ζ = 0: as above; ζ = 1/8*: 13, 18, 71, 75, 112, 162, 194, 231, 237, 243, 245, 261, 306, 338, 360, 388, 429, 522; ζ = 1/4*: 36, 49, 100, 106, 133, 161, 173, 213, 241, 244, 246, 273, 317, 351, 355, 387, 483, 515; ζ = 3/8*: 58, 78, 95, 110, 134, 160, 165, 192, 244, 247, 266, 283, 327, 338, 377, 388, 492, 500; ζ = 1/2: 68 (×2), 90 (×2), 161 (×2), 170 (×2), 247 (×2), 287 (×2), 331 (×2), 389 (×2), 483 (×2).", "Along (0, 0, ζ), ζ = 0: as above; ζ = 1/8*: 54 (×2), 77, 100, 140, 161 (×2), 240 (×2), 242, 263 (×2), 342, 363, 388 (×2), 392, 518; ζ = 1/4: 68 (×2), 106, 154 (×2), 159, 197, 219 (×2), 227, 297 (×2), 358, 364, 377 (×2), 474, 504; ζ = 3/8*: 78 (×2), 138, 151 (×2), 193 (×2), 204, 206, 246, 327 (×2), 364 (×2), 364, 370, 474, 484; ζ = 1/2: 103 (×2), 160 (×2), 171 (×2), 176 (×2), 250 (×2), 341 (×2), 359 (×2), 367 (×2), 466 (×2)."]}, "run_times": {"this_calculation": ["The learned potential PET-MAD, relaxation, and finite-displacement phonons in a supercell (192 atoms, 36 displacements): 78 s on 4 vCPUs (AMD EPYC).", "phonopy, phonon spectrum and thermal properties from given force constants (6 atoms): 2 s on 4 vCPUs (AMD EPYC).", "phonopy, phonon dispersion from given force constants (6 atoms): 2 s on 4 vCPUs (AMD EPYC).", "Together these used 5.5 vCPU-minutes."]}}